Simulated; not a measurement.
{"material": "amorphous SiO₂/largely crystalline HfO₂ with an oxide layer of 50% Ce and 50% Zr", "family": "dipole layers between amorphous silica and largely crystalline hafnia", "design": {"dopant": "Ce", "codopant": "Zr", "share": 50}, "added_cations_1e14_per_cm2": {"Ce": 3.63, "Zr": 3.63}, "method": "Learned potentials made this structure. NEP89 quenched the two films, and PET-MAD relaxed them, and then, with every mass set to 25 u, melted the middle of the stack at 5000 K, held it at 3200 K for 4.5 ps, cooled it to 1400 K in 9 ps and then to 100 K, and relaxed it. r²SCAN at 500 eV (PAW, Γ point, dipole correction) then relaxed it for up to 12 steps, towards 0.12 eV/Å. Atoms tagged 0 stayed where the potentials put them, and those tagged 2 moved as one body. The undoped stacks' and crystalline oxides' values were calculated beforehand in the DFT code, with the same PAW files. A threshold shift is the vacuum step of a blank, which is the same stack with a layer of HfO₂, less this stack's.", "check_against_measurements": "This method missed its check: for six elements, differences between mean shifts were 0.32 V off, where 0.25 was allowed and predicting no change gives 0.44. That supports a large change's direction, and not its size. The other quantities are unchecked. No measured shift was compared for Ce. No measured shift was compared for Zr.", "limits": "There is no silicon channel, gate metal or fixed charge, and the layer was put at the interface by hand. The potentials have no explicit long-range electrostatics. PET-MAD's energies favour large dipoles more than r²SCAN's do, so it probably exaggerates differences between layers. The slab's free faces can set its gap. The melt's height is fixed by an assumed volume for each oxide, which the added thickness mostly repeats.", "note": "This is one small glass. Its step scatters from glass to glass by 0.6 to 1.2 V, depending on the layer, so only the mean of many is a prediction. A state's shares are as the DFT code divides it among the atoms, and another division would give other shares.", "zero_of_the_shifts": "The blank only adds HfO₂ to HfO₂, which should shift nothing, yet its vacuum step lies 0.26 ± 0.05 V from that of the stack with no layer, for an unknown cause. So the zero of these shifts is unsure by about that much, and those from the blank were mostly more negative than the measured ones.", "threshold_shift_of_all_cells_V": {"mean": -0.404, "standard_error": 0.06, "cells": 124, "mean_from_the_stack_with_no_layer": -0.144}, "r2SCAN": {"vacuum_step_hafnia_less_silica_eV": -0.473, "slab_gap_eV": 0.891, "highest_filled_state_shares": {"Si": 0.0, "O": 0.95, "Hf": 0.04, "Ce": 0.0, "Zr": 0.0}, "lowest_empty_state_shares": {"Si": 0.0, "O": 0.03, "Hf": 0.0, "Ce": 0.97, "Zr": 0.0}, "threshold_shift_V": -0.931, "largest_force_left_eV_per_angstrom": 0.108, "dopants": {"Ce": {"effective_coordination_number": 4.53, "oxygen_bond_angstrom": 2.221, "share_of_its_oxygens_on_Si": 0.32, "share_of_its_oxygens_on_Hf": 0.68}, "Zr": {"effective_coordination_number": 5.08, "oxygen_bond_angstrom": 2.087, "share_of_its_oxygens_on_Si": 0.19, "share_of_its_oxygens_on_Hf": 0.71}}, "Si_O_Si_bridges": 42, "oxygens_on_one_Si": 12, "O_O_bonds": 0}, "structure_from_the_learned_potentials": {"cell_angstrom": [10.5, 10.5, 29.0], "elements": "Si O Si O O Si Si O Si O O O O Si O Si O O O O Si O Si O O Si Si Si O O O O Si O O Si O O O Si O O O Si O Si O O O O O O O Si Si O O O O O O O Si Si Si O Si O O Si O O O Hf O O O Hf Hf O Hf O O O O O O O O O O Hf O O O Hf O O O Hf O O O O O Hf O O O Hf O Hf O Hf Hf O Hf O O O O O Hf Hf O Hf Hf O O O Hf O Hf Hf O O Hf O O O Hf O Hf Hf O O Ce O Ce Zr O Zr O O O O O Zr O Ce Zr O O O O Ce O O", "tags": "000011000110111111111010000111101010110101001101010011001110000000001100122111212212122122211111112122112221221221221211122211112212211221222111111111111111111111111111", "positions_angstrom": [[4.75, 7.036, 8.493], [2.42, 5.132, 5.747], [0.911, 1.338, 6.012], [9.968, 1.146, 5.243], [8.247, 6.613, 10.277], [7.434, 5.69, 9.235], [4.015, 5.354, 6.125], [6.361, 6.863, 8.703], [9.177, 10.267, 5.676], [10.228, 8.338, 9.637], [3.351, 9.83, 13.967], [8.077, 5.046, 7.846], [1.89, 5.478, 12.684], [3.653, 0.75, 10.236], [2.688, 1.485, 15.605], [10.15, 8.823, 11.195], [2.893, 4.705, 10.387], [10.445, 1.766, 16.948], [4.307, 1.229, 8.879], [2.133, 8.685, 9.372], [1.655, 4.708, 9.309], [4.184, 5.686, 7.734], [3.268, 8.426, 10.483], [8.884, 2.545, 7.958], [4.571, 6.675, 5.337], [6.017, 2.934, 6.1], [1.333, 4.062, 6.341], [4.752, 2.4, 12.634], [0.091, 7.787, 12.357], [3.714, 3.604, 12.659], [6.068, 8.182, 11.626], [9.097, 10.41, 7.316], [10.065, 3.743, 11.433], [2.568, 8.235, 5.356], [2.075, 1.06, 10.156], [8.727, 3.839, 6.985], [0.603, 10.102, 11.637], [6.808, 0.654, 9.676], [7.56, 3.459, 5.895], [7.112, 4.006, 11.489], [10.188, 4.301, 6.347], [6.198, 2.862, 12.135], [1.618, 2.688, 5.506], [0.97, 7.788, 8.709], [1.315, 6.242, 8.86], [0.62, 1.042, 10.846], [4.386, 8.223, 7.433], [0.331, 2.315, 11.769], [6.209, 0.022, 7.352], [9.916, 0.821, 9.753], [0.701, 8.116, 7.174], [10.209, 9.089, 5.156], [0.307, 4.179, 10.038], [3.241, 5.013, 12.017], [6.171, 10.5, 5.722], [0.667, 1.459, 7.612], [6.569, 4.566, 10.042], [4.208, 1.317, 11.598], [4.111, 7.169, 9.933], [5.818, 1.536, 5.26], [7.659, 10.104, 5.146], [1.819, 3.884, 7.862], [4.148, 8.184, 5.81], [5.887, 1.155, 8.462], [1.2, 8.951, 5.87], [4.926, 4.071, 5.707], [9.696, 1.158, 8.202], [5.078, 9.391, 5.22], [8.533, 3.334, 11.113], [3.857, 0.613, 14.858], [1.77, 10.483, 5.882], [5.759, 2.565, 7.671], [4.839, 1.602, 14.037], [4.22, 2.381, 23.43], [0.22, 9.384, 21.842], [7.035, 4.145, 20.208], [6.177, 3.199, 17.813], [4.84, 9.345, 19.776], [6.886, 7.631, 22.327], [9.83, 4.038, 19.686], [4.223, 5.879, 23.429], [3.077, 0.631, 23.852], [0.586, 3.307, 14.377], [5.519, 7.629, 23.799], [4.489, 7.421, 19.995], [0.222, 5.883, 21.841], [5.47, 9.383, 21.843], [1.744, 7.502, 20.241], [0.267, 4.13, 23.796], [7.996, 2.381, 22.038], [7.998, 5.881, 22.036], [3.176, 2.68, 19.877], [6.603, 0.252, 20.241], [9.919, 4.918, 12.527], [5.998, 9.056, 18.2], [6.438, 8.753, 16.117], [1.771, 7.252, 14.784], [8.328, 1.564, 19.051], [8.326, 4.131, 23.849], [8.923, 5.767, 19.993], [5.468, 2.382, 21.843], [3.078, 7.632, 23.851], [2.565, 4.699, 15.528], [9.888, 7.143, 18.934], [0.217, 2.38, 21.839], [9.472, 2.38, 23.426], [3.076, 4.132, 23.854], [9.408, 6.458, 14.653], [5.518, 4.13, 23.799], [9.474, 9.38, 23.43], [0.18, 10.004, 14.51], [9.471, 5.88, 23.426], [0.27, 0.632, 23.798], [6.066, 4.993, 18.474], [1.635, 4.131, 22.325], [2.748, 9.382, 22.039], [1.272, 3.142, 16.148], [5.47, 5.88, 21.842], [7.506, 7.544, 20.217], [4.626, 10.49, 16.184], [4.453, 4.264, 19.668], [8.328, 0.633, 23.854], [4.222, 9.381, 23.428], [6.885, 0.631, 22.328], [10.324, 8.221, 16.794], [1.09, 8.499, 18.551], [3.151, 0.595, 17.557], [4.471, 5.886, 17.66], [2.745, 2.382, 22.041], [2.749, 5.88, 22.039], [6.526, 2.216, 19.49], [5.518, 0.633, 23.801], [1.635, 0.63, 22.324], [3.162, 6.425, 16.183], [7.441, 7.194, 16.542], [7.997, 9.381, 22.045], [1.637, 7.631, 22.325], [10.12, 10.015, 18.821], [8.328, 7.628, 23.853], [0.269, 7.632, 23.797], [6.884, 4.131, 22.325], [1.948, 4.24, 20.229], [0.633, 5.278, 14.199], [9.328, 6.477, 16.82], [4.531, 1.232, 19.137], [0.12, 4.926, 16.444], [10.377, 2.105, 19.33], [3.09, 9.494, 18.866], [7.019, 8.962, 10.077], [3.129, 6.078, 19.577], [2.125, 6.85, 17.839], [1.467, 8.832, 13.645], [4.22, 9.709, 10.3], [2.907, 8.272, 12.026], [4.59, 7.584, 15.319], [8.066, 9.906, 16.658], [2.376, 2.502, 18.016], [4.778, 7.868, 13.285], [8.604, 9.129, 11.522], [8.303, 6.914, 12.857], [10.09, 10.288, 16.379], [8.055, 5.457, 18.207], [1.57, 9.976, 17.068], [6.662, 8.348, 14.085], [4.394, 6.085, 12.504], [8.122, 9.348, 19.139], [7.173, 5.218, 12.575], [1.742, 1.113, 20.181]]}, "structure_after_r2SCAN": {"cell_angstrom": [10.5, 10.5, 29.0], "elements": "Si O Si O O Si Si O Si O O O O Si O Si O O O O Si O Si O O Si Si Si O O O O Si O O Si O O O Si O O O Si O Si O O O O O O O Si Si O O O O O O O Si Si Si O Si O O Si O O O Hf O O O Hf Hf O Hf O O O O O O O O O O Hf O O O Hf O O O Hf O O O O O Hf O O O Hf O Hf O Hf Hf O Hf O O O O O Hf Hf O Hf Hf O O O Hf O Hf Hf O O Hf O O O Hf O Hf Hf O O Ce O Ce Zr O Zr O O O O O Zr O Ce Zr O O O O Ce O O", "tags": "000011000110111111111010000111101010110101001101010011001110000000001100122111212212122122211111112122112221221221221211122211112212211221222111111111111111111111111111", "positions_angstrom": [[4.75, 7.036, 8.493], [2.42, 5.132, 5.747], [0.911, 1.338, 6.012], [9.968, 1.146, 5.243], [8.218, 6.478, 10.342], [7.397, 5.644, 9.236], [4.015, 5.354, 6.125], [6.361, 6.863, 8.703], [9.177, 10.267, 5.676], [10.208, 8.26, 9.644], [3.494, 9.499, 13.89], [8.077, 5.046, 7.846], [1.899, 5.204, 12.65], [3.574, 0.697, 10.182], [2.754, 1.077, 15.502], [10.126, 8.692, 11.219], [2.934, 4.599, 10.353], [10.479, 1.296, 16.863], [4.312, 1.217, 8.886], [2.139, 8.684, 9.336], [1.673, 4.692, 9.304], [4.184, 5.686, 7.734], [3.247, 8.386, 10.466], [8.884, 2.545, 7.958], [4.571, 6.675, 5.337], [6.017, 2.934, 6.1], [1.333, 4.062, 6.341], [4.776, 2.234, 12.586], [0.091, 7.595, 12.31], [3.903, 3.56, 12.709], [5.957, 8.258, 11.606], [9.097, 10.41, 7.316], [10.056, 3.602, 11.336], [2.568, 8.235, 5.356], [1.99, 0.91, 10.018], [8.727, 3.839, 6.985], [0.559, 9.985, 11.616], [6.806, 0.651, 9.678], [7.56, 3.459, 5.895], [7.088, 3.805, 11.375], [10.188, 4.301, 6.347], [6.207, 2.574, 11.931], [1.618, 2.688, 5.506], [0.97, 7.788, 8.709], [1.352, 6.241, 8.884], [0.584, 0.897, 10.795], [4.386, 8.223, 7.433], [0.336, 2.201, 11.678], [6.209, 0.022, 7.352], [9.85, 0.733, 9.733], [0.701, 8.116, 7.174], [10.209, 9.089, 5.156], [0.317, 4.154, 10.008], [3.286, 4.872, 11.979], [6.171, 10.5, 5.722], [0.667, 1.459, 7.612], [6.525, 4.479, 9.981], [3.952, 1.298, 11.591], [4.107, 7.143, 9.923], [5.818, 1.536, 5.26], [7.659, 10.104, 5.146], [1.819, 3.884, 7.862], [4.148, 8.184, 5.81], [5.887, 1.155, 8.462], [1.2, 8.951, 5.87], [4.926, 4.071, 5.707], [9.696, 1.158, 8.202], [5.078, 9.391, 5.22], [8.533, 3.211, 10.948], [3.987, 0.301, 14.773], [1.77, 10.483, 5.882], [5.759, 2.565, 7.671], [4.912, 1.347, 13.94], [4.184, 1.751, 23.318], [0.184, 8.755, 21.73], [6.993, 3.492, 20.089], [6.23, 2.575, 17.696], [4.865, 8.714, 19.661], [6.85, 7.001, 22.215], [9.771, 3.471, 19.6], [4.186, 5.25, 23.317], [3.041, 0.002, 23.74], [0.635, 2.888, 14.283], [5.483, 7.0, 23.688], [4.514, 6.793, 19.842], [0.186, 5.253, 21.73], [5.434, 8.754, 21.731], [1.759, 6.904, 20.128], [0.231, 3.501, 23.684], [7.96, 1.751, 21.926], [7.962, 5.252, 21.924], [3.224, 2.081, 19.817], [6.609, -0.386, 20.131], [9.904, 4.674, 12.523], [6.044, 8.467, 18.099], [6.503, 8.253, 16.073], [1.877, 6.896, 14.75], [8.381, 0.895, 18.963], [8.29, 3.502, 23.738], [8.932, 5.218, 19.914], [5.431, 1.752, 21.731], [3.042, 7.002, 23.739], [2.55, 4.285, 15.441], [9.921, 6.583, 18.851], [0.181, 1.75, 21.727], [9.435, 1.75, 23.314], [3.039, 3.502, 23.742], [9.534, 6.11, 14.611], [5.481, 3.5, 23.687], [9.438, 8.75, 23.318], [0.162, 9.593, 14.472], [9.435, 5.25, 23.315], [0.234, 0.002, 23.687], [6.078, 4.361, 18.368], [1.599, 3.502, 22.214], [2.712, 8.752, 21.928], [1.318, 2.648, 16.043], [5.434, 5.251, 21.73], [7.514, 6.964, 20.115], [4.746, 10.145, 16.08], [4.418, 3.709, 19.535], [8.292, 0.003, 23.742], [4.186, 8.752, 23.316], [6.849, 0.002, 22.216], [10.363, 7.722, 16.744], [1.157, 7.96, 18.45], [3.207, 0.07, 17.457], [4.549, 5.286, 17.483], [2.709, 1.752, 21.929], [2.713, 5.25, 21.928], [6.595, 1.577, 19.353], [5.482, 0.003, 23.689], [1.598, 0.001, 22.212], [3.274, 5.97, 16.093], [7.513, 6.682, 16.346], [7.961, 8.752, 21.934], [1.6, 7.001, 22.213], [10.198, 9.477, 18.736], [8.292, 6.999, 23.741], [0.233, 7.003, 23.686], [6.848, 3.501, 22.213], [1.913, 3.581, 20.122], [0.697, 4.87, 14.19], [9.362, 5.976, 16.779], [4.565, 0.656, 19.038], [0.127, 4.433, 16.365], [10.452, 1.555, 19.245], [3.145, 8.919, 18.723], [6.998, 8.991, 10.141], [3.128, 5.473, 19.47], [2.2, 6.317, 17.724], [1.507, 8.468, 13.651], [4.186, 9.684, 10.298], [2.825, 8.111, 11.965], [4.664, 7.254, 15.294], [8.119, 9.391, 16.653], [2.403, 1.929, 17.945], [4.788, 7.719, 13.279], [8.581, 8.991, 11.559], [8.371, 6.591, 12.882], [10.117, 9.81, 16.363], [8.029, 4.96, 18.126], [1.628, 9.47, 16.938], [6.738, 7.968, 13.992], [4.386, 6.008, 12.409], [8.188, 8.797, 19.112], [7.153, 4.941, 12.532], [1.772, 0.495, 20.059]]}, "run_times": ["melt and quench of 2 cells with the learned potential PET-MAD, 64 runs (168 atoms): 3,961 to 6,236 s each on 4 vCPUs (AMD EPYC, Intel Xeon).", "r²SCAN relaxation, 126 runs (168 atoms): 419 to 7,261 s each on 16 vCPUs (AMD EPYC, Intel Xeon).", "HSE06 single point, 4 runs (168 atoms): 572 to 2,660 s each on 16 vCPUs (AMD EPYC, Intel Xeon).", "r²SCAN relaxation, with no result as it passed its time limit: 21,604 s on 16 vCPUs (AMD EPYC)."]}